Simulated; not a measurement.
{"film": "amorphous InGaZnO₄ of low density (4.75 g/cm³)", "defect": "one added H", "method": "Plane-wave PAW DFT in VASP 6.6.1, with the potentials In_d, Ga_d_GW, Zn, O and H, at 450 eV, in a periodic amorphous cell of about 72 metal atoms, made self-consistent at the one k-point (¼, ¼, ¼). Each run begins with a rough one in PBEsol, which in a charged cell gives a BRMIX warning, as it starts from neutral atoms. Every run is a single point at a structure that r²SCAN relaxed in our DFT code, in a cell that a learned potential had quenched. A defect's structure is a minimum from a search about one site. It needn't be the lowest there, nor its charge the stable one. The cell has one defect for about 100 O, and a uniform background cancels any charge. Its O are matched to the perfect film's by the least movement, which also names any vacant site, and a distance from the defect is from the nearest of that site and its H. r²SCAN and LAK are meta-GGAs, and HSE06 is a screened hybrid. A hyperfine coupling, as ESR or ENDOR sees it, is between the cell's one unpaired electron and a nucleus, with the atoms at rest, scalar relativity and no spin–orbit coupling. It has an isotropic (Fermi contact) part and a dipolar one, and its principal values include both. The core's polarisation is included for O, and left out for the metals. The nuclear g-factors are 5.586 for ¹H, −0.758 for ¹⁷O, 1.231 for ¹¹⁵In, 1.344 for ⁶⁹Ga and 0.350 for ⁶⁷Zn, from PySCF's table. An atom's spin is that within its own sphere, so the atoms' spins add up to less than one, and H's small sphere holds only about 37% of a neutral H atom's. The spread is the share of the atoms over which the spin lies, by the participation ratio of their spins' sizes. The pattern's standard deviation is that in field of all the ESR lines together, resolved splittings included, from the couplings of all the cell's In, Ga and H, taken as those isotopes, over all directions, at a g of 2 and in a much greater field. It isn't one line's width, and where one nucleus gives most of it, ESR may see separate lines. In, Ga and Zn count as bonded to O within 2.65, 2.35 and 2.5 Å, and to H within 2.45, 2.2 and 2.25, and H to O within 1.3.", "film's_making": "The film is modelled by 8 cubic, periodic and stoichiometric cells of 168 atoms, with no surface and no hydrogen of their own. A learned potential cooled each from a melt, at 10 K/ps from 1,900 to 700 K, in a swollen box that it then released, which left it less dense, with wider voids. r²SCAN relaxed the cells to zero pressure, though a cube keeps a shear stress of about 1 GPa, and aged them: it put a vacancy (neutral, and +2) or a proton at each O, or a hydride beside each metal atom, relaxed, undid that and relaxed again, and kept any form that was over 0.04 eV lower with no O–O or metal–metal bond. A wider search can still find lower ones. A sputtered or ALD film isn't made so, and its structure may differ.", "known_errors": "Such a form is almost never the stable one, and many sites have none. In eight small radicals in r²SCAN, each element's largest principal values were on average within 3% of those of PySCF with all electrons. In another, whose spin lies in a p orbital of O, r²SCAN's isotropic part there was 50% too large, and HSE06's 4%. At a Zn with spin in its d shell, the core's term that is left out can exceed the isotropic coupling. In six defects' cells in r²SCAN, four k-points moved the largest isotropic coupling by at most 3%, though in three the gap closed, so a larger cell, which wasn't tried, might not hold the electron so. LAK's and HSE06's values are at r²SCAN's structure, and would differ at their own. No second code has repeated a film.", "lab_check": "Against the largest principal values at ten nuclei, of interstitial Zn in ZnSe, H in CaF₂, muonium in MgO and the radicals ZnH, GaO and InO, HSE06's median miss was 5%, with eight within 30%, which passes our bars of 15% and three quarters. r²SCAN's was 5%, and LAK's 6%. But the only Ga and In among them, in GaO and InO, were 46 and 68% too small in HSE06, 30 and 44% in r²SCAN, and 10 and 12% in LAK. We found no measured coupling of a vacancy, or in a film.", "series": "Hyperfine couplings: added H atoms in amorphous InGaZnO₄ of low density (4.75 g/cm³)", "cell": {"name": "cell 2, site 107", "atoms_with_no_defect": "In24 Ga24 Zn24 O96", "side_Å": 13.91, "film's_density_g/cm³": 4.75}, "charge": "0", "hydrogen_is": "H on metal", "about_this_form": ["This form is a minimum in r²SCAN, but not in HSE06. Relaxing it in HSE06 in our DFT code led to another structure, with a move of 2.9 Å and a formation energy about 2.4 eV lower, whose highest electron lies in the conduction band. All values here, HSE06's included, are at r²SCAN's structure."], "electrons": "one fewer than O²⁻, OH⁻, H⁻ and H₂ need, as with a neutral H atom or a hole on O", "energy_over_the_mean_of_the_two_neighbouring_charges'_forms_(at_−1,_the_one_that_was_searched_as_H⁻_on_metal)_in_HSE06_in_dft,_which_is_positive_if_this_form_is_never_the_stable_one_eV": 2.23, "spin's_spread": {"r²SCAN": 0.046, "LAK": 0.046, "HSE06": 0.039}, "atom_with_the_most_spin_in_its_sphere": {"r²SCAN": "O 151", "LAK": "O 151", "HSE06": "O 151"}, "nuclei,_which_are_any_H_and_the_atoms_with_the_most_spin_or_contact_density": [{"nucleus": "¹H of atom 168", "neighbours_(and_how_many_O_each_metal_has)": "Zn at 1.65 Å (3 O), In at 2.08 Å (5 O); nearest O at 2.48 and 2.62 Å", "spin_in_s,_p_and_d": {"r²SCAN": "0.147 0.000 0.000", "LAK": "0.145 0.000 0.000", "HSE06": "0.178 0.000 0.000"}, "isotropic_coupling_MHz": {"HSE06": 675}, "principal_values_MHz": {"HSE06": [672, 675, 677]}}, {"nucleus": "¹⁷O of atom 151", "neighbours_(and_how_many_O_each_metal_has)": "Zn at 1.88 Å (3 O), Zn at 1.92 Å (4 O), In at 2.08 Å (6 O)", "from_the_defect_Å": 2.48, "in_the_perfect_film": "Zn at 1.85 Å (3 O), Zn at 1.91 Å (4 O), In at 2.08 Å (6 O)", "moved_from_there_Å": 0.11, "spin_in_s,_p_and_d": {"r²SCAN": "0.005 0.165 0.000", "LAK": "0.005 0.172 0.000", "HSE06": "0.006 0.188 0.000"}, "isotropic_coupling_MHz": {"HSE06": -33}, "principal_values_MHz": {"HSE06": [2, 3, -104]}}, {"nucleus": "¹⁷O of atom 107", "neighbours_(and_how_many_O_each_metal_has)": "Zn at 1.86 Å (3 O), Zn at 1.95 Å (4 O), In at 2.05 Å (5 O)", "from_the_defect_Å": 2.68, "in_the_perfect_film": "Zn at 1.83 Å (3 O), Zn at 1.94 Å (4 O), In at 2.03 Å (5 O)", "moved_from_there_Å": 0.08, "spin_in_s,_p_and_d": {"r²SCAN": "0.003 0.130 0.000", "LAK": "0.004 0.135 0.000", "HSE06": "0.003 0.120 0.000"}, "isotropic_coupling_MHz": {"HSE06": -17.3}, "principal_values_MHz": {"HSE06": [5.1, 6.0, -62.9]}}, {"nucleus": "⁶⁷Zn of atom 67", "neighbours": "O at 1.86, 1.88 and 2.02 Å; H at 1.65 Å; nearest metal Ga at 3.06 Å", "from_the_defect_Å": 1.65, "in_the_perfect_film": "O at 1.83, 1.85 and 2.01 Å; nearest metal Ga at 2.89 Å", "moved_from_there_Å": 0.22, "spin_in_s,_p_and_d": {"r²SCAN": "-0.017 0.011 0.106", "LAK": "-0.018 0.008 0.113", "HSE06": "-0.020 0.014 0.099"}, "isotropic_coupling_MHz": {"HSE06": -92}, "principal_values_MHz": {"HSE06": [-75, -86, -115]}}, {"nucleus": "⁶⁷Zn of atom 64", "neighbours": "O at 1.86, 1.95, 2.00 and 2.18 Å; nearest metal Ga at 2.86 Å", "from_the_defect_Å": 4.53, "in_the_perfect_film": "O at 1.87, 1.94, 2.01 and 2.18 Å; nearest metal Ga at 2.84 Å", "moved_from_there_Å": 0.05, "spin_in_s,_p_and_d": {"r²SCAN": "-0.001 0.001 0.011", "LAK": "-0.001 0.001 0.011", "HSE06": "-0.001 0.001 0.006"}, "isotropic_coupling_MHz": {"HSE06": -2.8}, "principal_values_MHz": {"HSE06": [-0.9, -3.3, -4.4]}}, {"nucleus": "¹¹⁵In of atom 5", "neighbours": "O at 2.02, 2.15, 2.17, 2.22 and 2.45 Å; H at 2.08 Å; nearest metal Ga at 2.97 Å", "from_the_defect_Å": 2.08, "in_the_perfect_film": "O at 1.99, 2.14, 2.14, 2.20 and 2.41 Å; nearest metal Ga at 2.94 Å", "moved_from_there_Å": 0.18, "spin_in_s,_p_and_d": {"r²SCAN": "-0.008 0.001 0.016", "LAK": "-0.008 0.000 0.015", "HSE06": "-0.011 0.001 0.017"}, "isotropic_coupling_MHz": {"HSE06": -300}, "principal_values_MHz": {"HSE06": [-274, -309, -318]}}, {"nucleus": "⁶⁷Zn of atom 61", "neighbours": "O at 1.92, 1.92, 1.99 and 2.08 Å; nearest metal Ga at 3.04 Å", "from_the_defect_Å": 3.24, "in_the_perfect_film": "O at 1.91, 1.93, 2.00 and 2.09 Å; nearest metal Ga at 3.04 Å", "moved_from_there_Å": 0.02, "spin_in_s,_p_and_d": {"r²SCAN": "-0.002 -0.002 0.013", "LAK": "-0.002 -0.003 0.013", "HSE06": "-0.002 -0.002 0.008"}, "isotropic_coupling_MHz": {"HSE06": -6.8}, "principal_values_MHz": {"HSE06": [-5.5, -6.3, -8.6]}}, {"nucleus": "¹¹⁵In of atom 7", "neighbours": "O at 2.05, 2.07, 2.10, 2.21 and 2.23 Å; nearest metal Ga at 2.91 Å", "from_the_defect_Å": 3.51, "in_the_perfect_film": "O at 2.03, 2.07, 2.10, 2.22 and 2.23 Å; nearest metal Ga at 2.92 Å", "moved_from_there_Å": 0.04, "spin_in_s,_p_and_d": {"r²SCAN": "-0.001 -0.002 0.000", "LAK": "-0.002 -0.003 0.000", "HSE06": "-0.001 -0.002 0.000"}, "isotropic_coupling_MHz": {"HSE06": -35.7}, "principal_values_MHz": {"HSE06": [-34.8, -35.1, -37.2]}}], "ESR_pattern's_standard_deviation_mT": {"whole": {"r²SCAN": 27.5, "LAK": 24.9, "HSE06": 33.5}, "without_the_nucleus_that_adds_most": {"r²SCAN": 11.3, "LAK": 11.4, "HSE06": 13.1}}, "run_times": ["r²SCAN single point with spin, and hyperfine couplings, in VASP (169 atoms): 3,180 s on 16 vCPUs (AMD EPYC).", "LAK single point with spin, and hyperfine couplings, in VASP (169 atoms): 2,829 s on 16 vCPUs (AMD EPYC).", "HSE06 single point with spin, and hyperfine couplings, in VASP (169 atoms): 4,412 s on 32 vCPUs (AMD EPYC)."]}